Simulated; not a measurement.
{"formula": "Ba2Ir3AuSn4", "space_group": "P-4m2", "property": "electric field gradients and quadrupole couplings", "method": {"name": "r²SCAN", "program": "dft", "known_error": "These runs use's own PAW data, which differ from the ground state's."}, "notes": ["The gradients are for atoms at rest. Vzz is the tensor's principal value of largest size. A coupling is the size of eQVzz/h, for the isotope's tabulated quadrupole moment Q (Stone, IAEA, INDC(NDS)-0833, 2021). A site's number counts its element's sites in the structure's order.", "Spin–orbit coupling is left out, which can move the gradients at and beside Ir, Au and Sn. In our tests it moved some heavy elements' by next to nothing, and Bi's in Bi₂Se₃ by over half."], "structure": {"cell": {"a": 4.756, "c": 10.636}, "sites": [["Ba", "2g", 0, 0.5, 0.2464], ["Ir", "1a", 0, 0, 0], ["Ir", "2g", 0, 0.5, 0.6223], ["Au", "1b", 0.5, 0.5, 0], ["Sn", "1c", 0.5, 0.5, 0.5], ["Sn", "1d", 0, 0, 0.5], ["Sn", "2g", 0, 0.5, 0.8724]], "relaxed_in": "r²SCAN", "starting_structure": "a calculated one from the Alexandria database"}, "values": {"sites": {"Ba": {"Vzz_1e21_V_per_m2": 2.91, "asymmetry": 0.37, "isotope": "137Ba", "quadrupole_coupling_size_MHz": 16.6, "highest_NQR_line_MHz": 8.5}, "Ir1": {"Vzz_1e21_V_per_m2": 8.85, "asymmetry": 0.0, "isotope": "191Ir", "quadrupole_coupling_size_MHz": 175, "highest_NQR_line_MHz": 87.3}, "Ir2": {"Vzz_1e21_V_per_m2": -6.52, "asymmetry": 0.23, "isotope": "191Ir", "quadrupole_coupling_size_MHz": 129, "highest_NQR_line_MHz": 64.9}, "Au": {"Vzz_1e21_V_per_m2": 15.2, "asymmetry": 0.0, "Vzz_axis": "along c", "isotope": "197Au", "quadrupole_coupling_size_MHz": 201, "highest_NQR_line_MHz": 101}, "Sn1": {"Vzz_1e21_V_per_m2": -4.92, "asymmetry": 0.0}, "Sn2": {"Vzz_1e21_V_per_m2": -5.97, "asymmetry": 0.0}, "Sn3": {"Vzz_1e21_V_per_m2": 8.31, "asymmetry": 0.72}}}, "ground_state": {"method": "r²SCAN", "program": "dft", "energy_above_hull_meV_per_atom": 73, "magnetic_order": "none"}, "notes_on_the_results": {"notes": ["By Löwdin's projections in the DFT code, Au's d orbitals hold 9.64 electrons, and dxy + dx²−y² − (dxz + dyz)/2 − dz² is 0.00, with z along the axis of Vzz. These counts move charge from anions to cations, so they compare only between sites with like neighbours, and to about 0.03 electron. A positive imbalance makes Vzz more positive, but uneven p orbitals, which aren't counted, often outweigh it.", "The gradient at Au is less sure than the known error says. Those of linear gold(I) were 11 to 38% too small, and those of square-planar gold(III) up to 1.9 mm/s off, most of all where the measured one is near zero.", "The gradient at Ir1 and Ir2 is less sure than the known error says.", "At Ba, Ir1, Ir2, Sn1, Sn2 and Sn3, a coarser mesh of k-points may change the gradient by up to a quarter, or by 0.04 × 10²¹ V/m² where it is small."]}, "run_times": {"this_property": ["r²SCAN single point with electric field gradients (10 atoms, 1,620 k-points): 2.3 min on 4 vCPUs (Intel Xeon).", "r²SCAN single point with electric field gradients on a coarser k-mesh as a check (10 atoms, 768 k-points): 54 s on 4 vCPUs (Intel Xeon).", "r²SCAN single point (10 atoms, 384 k-points): 45 s on 4 vCPUs (AMD EPYC).", "Together these used 16 vCPU-minutes."]}}